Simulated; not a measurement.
{"title": "Selective deposition: a molecule's loss from a full layer of BuPO₃H₂ [butylphosphonic acid] on bare TiN(100), by H₂ [hydrogen]", "notation": "A star marks what is bound to the surface. Where an atom or a bond is called the face's, it may be the layer's.", "scope": "Only a few sorts of loss were searched, and “the by-product” is whatever leaves the layer. The co-reactant has to react within the layer. Any that splits elsewhere on the metal and diffuses in is left out. No other isomer of what leaves was searched.", "series": [{"series": "Selective deposition: a molecule's loss from a layer of BuPO₃H₂ [butylphosphonic acid] on each surface, by H₂ [hydrogen]", "what_changes": "the surface"}, {"series": "Selective deposition: a molecule's loss from a layer of each inhibitor on bare TiN(100), by H₂ [hydrogen]", "what_changes": "the inhibitor"}, {"series": "Selective deposition: a molecule's loss from a layer of BuPO₃H₂ [butylphosphonic acid] on bare TiN(100), by each co-reactant", "what_changes": "the co-reactant"}], "method": {"slab": "The slab was cut from the bulk crystal, with 4 atomic layers. The lowest 2 are held at the bulk's places. Its pattern was then repeated in a wider cell. It carries a layer of PC₄H₁₀O₃ from BuPO₃H₂, held by O–Ti bonds (BuPO₃H₂ → PC₄H₁₀O₃* + ½ H₂), with 10 in the cell, or 5.6 per nm². Learned potentials proposed that packing, and it's full by our own criterion. For each sort of loss up to three molecules were tried, from the half that the potential finds better held (or the nearest pairs, for a disulfide), and the easiest is given. A weaker one may go sooner, and the last ones later. For this record DFT relaxed all but the 80 held atoms of the slab's 340 (Ti₈₀P₁₀C₄₀H₁₀₀N₈₀O₃₀), in a periodic cell of 13.36 by 13.36 Å at 90° (1.78 nm²) that is 30 Å high.", "dft": "Plane-wave PAW DFT, with a cutoff of 540 eV (around which the plane waves fade out), a 2×2 mesh of k-points shifted from Γ by 0.5 and 0.5 of a step, Gaussian smearing of 0.2 eV and a dipole correction. Each gas is one molecule in a box, at the same cutoff. Structures were converged on r²SCAN+rVV10's own forces, to 0.03 eV/Å unless a doubt says otherwise, by our optimiser, in which a learned potential only chooses the next point. Each energy is then a single point with a search for lower electronic states, magnetic ones included. The values in optB88-vdW, rev-vdW-DF2 and RPBE are such single points on r²SCAN+rVV10's structures, and not those methods' own minima or saddles. RPBE has no dispersion term, so can put a state that dispersion binds, as it does a large adsorbed molecule, far too high.", "search_for_poses": "The bound state is the lowest unreacted one that the searches for reactions met, so only places near the reacting sites were tried.", "search_for_reactions": "The sorts of reaction were chosen by rule, from the molecule's groups and the face's sites. Each was searched with the potential PET-MAD (PET-MAD-S 1.6, learned from r²SCAN without spin), with D3(BJ) added, from many docked starts at a few sites of each kind, by climbing from half-made bonds and by driving them. DFT followed the likeliest paths of the likeliest sorts, going by their tops and by how firmly their products are held. A product is its own path's, and a lower one may lie at another site. A saddle has a negative curvature in DFT, and was followed down on both sides. No barrier was searched for between the gas, the bound state and a path's own start. A lower path, or another reaction altogether, may exist.", "warnings": "The optimiser's points go through the program's interface for dynamics, which can warn of a trajectory's energy whenever the search jumps to an unrelated structure. A real change of electronic state at a given structure shows against its single point, and is then listed as a doubt.", "states": "All of these are r²SCAN+rVV10's, unless a key names another method. An atom's number is its place in the cell, and a bonded neighbour is any atom within about 1.3 times the sum of the covalent radii, which at a saddle can be a mere contact. Energies count from the surface before the step, with any arriving gas far away. An imaginary wavenumber is from DFT's curvature along a direction that the optimiser's model gave, so its size is a lower limit. Where a molecule has no bound empty level, its LUMO is a state of its box. The dipole is the whole cell's, and is positive where its positive end is on top. Lists of vibrations hold the other atoms still, and so can give a smaller imaginary one. Positions are those of the molecule and the atoms that hold it, with the vacuum along +z."}, "known_errors": ["This method's transition states missed our check against measurements: r²SCAN+rVV10 put 18 of 19, mostly of small molecules on silicon and metals, lower against the gas than experiments do, and was off by 0.38 eV on average (76% of their mean size, or 3.7 decades in a rate at 250 °C), and rev-vdW-DF2 by 0.30 eV (59%). A second check judged r²SCAN+rVV10's mean errors by pass marks that we fixed beforehand. Its measurements are mostly of small molecules, and its desorptions mostly of weakly bound ones, near 200 K. The 55 free-energy barriers to desorption from metals were 22% off, mostly too high, which passes, but is no better than guessing one value for all (rev-vdW-DF2 was 30% off, mostly too low, and misses). Without Au and Ag r²SCAN+rVV10's error is 32%, which would miss. The 31 on bare oxides and graphite were 18% off, which passes (rev-vdW-DF2 was 29% off, and misses). The 20 prefactors of desorption were 1.5 decades off, mostly too high, which only just passes, but is no better than guessing one value for all. The 16 free-energy barriers to a first reaction on metals were 26% off, mostly too low, which misses (rev-vdW-DF2 was 26% off, mostly too low, and misses). The 14 free-energy barriers to a layer's decomposition on metals were 51% off, mostly too high, which misses, and is no better than guessing one value for all (rev-vdW-DF2 was 50% off, and misses). The worst was four times too high, in a perfect layer that left its fragments no free site, and 3 more layers gave no value. The 10 chances that a precursor reacts at a collision were 4.2 decades off, too high in 8, which misses, and is no better than guessing one value for all (rev-vdW-DF2 was 4.0 decades off, too high in 8, and misses). About half of those references are our estimates from the dose that saturates a face, whereas the calculation is for its best site. The 12 chances that H₂ or CH₄ reacts at a collision with a metal were 1.6 decades off, too high in 12, which passes (rev-vdW-DF2 was 1.0 decades off, too high in 10, and passes). The 43 full layers' densities were 27% off, which misses. On metals the outcome was right for 42 of 43 molecules that react on heating, and 18 of 27 that leave whole, which misses. Another 5 of its slowest cases hadn't ended. No rate was checked for a precursor of Mo, Ru or Hf, on a native oxide, or for any precursor on a layer.", "Outside the rates, energies are electronic ones, extrapolated to no smearing, with no zero-point, thermal or entropy terms and no spin–orbit coupling. They hold for this slab and coverage, and the slab's size wasn't varied for this case.", "The layer is one small, perfect patch, and its neighbours' rearranging adds noise to every energy. A molecule beside a gap, a step or an earlier loss may go much sooner. One that has made further bonds to the face or to its neighbours, which this layer leaves out, may go much later.", "These are calculated steps on ideal slabs, and no forecast of whether or where a film grows, even where the methods agree. A rule that we built on such steps called 22 of 50 published cases of selective deposition rightly (44%), where always saying “no selectivity” gets 25."], "reactions": [{"sort": "the group's replacement by the co-reactant", "equation": "C₄H₁₀O₃P* + H₂ → BuPO₃H₂ + H*", "reacting_bonds": {"where_the_path's_search_began": "at a Ti atom bonded to five N and one O, for the first molecule that was tried", "bonds_to_form": ["H342–O256"], "bonds_to_break": ["H341–H342"], "pairs_that_the_search_drew_together": ["H341–Ti126"], "bonds_free_to_break_or_stay": ["O256–Ti126", "O257–Ti125"]}, "outcome": "One saddle was found on the path.", "doubts": ["Some of these results are doubtful; see the notes after them."], "values": [{"quantity": "energy of the highest saddle, from the reactants apart", "eV": {"r²SCAN+rVV10": 2.65, "optB88-vdW": 2.65, "rev-vdW-DF2": 2.6, "RPBE": 2.85}, "agreement": "The slab's 3 methods with dispersion agree on the sign, and span 0.05 eV, or 2% of r²SCAN+rVV10's value. RPBE, without dispersion, has the same sign as r²SCAN+rVV10."}, {"quantity": "largest rise to a saddle on the path itself", "definition": "The energy of the saddle less that of the path's start. That minimum lies above the reactants apart, so the rise from the gas is larger.", "eV": {"r²SCAN+rVV10": 1.45, "optB88-vdW": 1.43, "rev-vdW-DF2": 1.37, "RPBE": 1.25}, "agreement": "The slab's 3 methods with dispersion span 0.08 eV, or 6% of r²SCAN+rVV10's value."}, {"quantity": "reaction energy with all the products on the surface, from the reactants apart", "eV": {"r²SCAN+rVV10": 2.33, "optB88-vdW": 2.33, "rev-vdW-DF2": 2.24, "RPBE": 2.51}, "agreement": "The slab's 3 methods with dispersion agree on the sign, and span 0.09 eV, or 4% of r²SCAN+rVV10's value. RPBE, without dispersion, has the same sign as r²SCAN+rVV10."}, {"quantity": "reaction energy with the by-product in the gas, from the reactants apart", "eV": {"r²SCAN+rVV10": 4.03, "optB88-vdW": 4.04, "rev-vdW-DF2": 3.61, "RPBE": 0.4}, "agreement": "The slab's 3 methods with dispersion agree on the sign, and span 0.43 eV, or 11% of r²SCAN+rVV10's value. RPBE, without dispersion, has the same sign as r²SCAN+rVV10."}, {"quantity": "desorption energy of the by-product, which includes the surface's relaxation afterwards, with no barrier searched for", "eV": {"r²SCAN+rVV10": 1.7, "optB88-vdW": 1.7, "rev-vdW-DF2": 1.37, "RPBE": -2.1}, "agreement": "The slab's 3 methods with dispersion agree on the sign, and span 0.33 eV, or 19% of r²SCAN+rVV10's value. RPBE, without dispersion, has the opposite sign to r²SCAN+rVV10."}], "states": [{"state": "the path's start", "is": "a minimum", "energy_eV": 1.2, "lengths_Å": {"H342–O256": 1.89, "H341–H342": 0.73, "H341–Ti126": 3.17, "O256–Ti126": 1.99, "O257–Ti125": 2.11}, "bonded_neighbours_Å": {"Ti125": "N157 2.09, N160 2.09, N105 2.10, N143 2.13, N148 2.14, O257 2.11", "Ti126": "O256 1.99, N106 2.11, N149 2.11, N144 2.12, N143 2.12, N148 2.13", "O256": "P255 1.51, Ti126 1.99", "O257": "P255 1.54, Ti125 2.11", "H341": "H342 0.73", "H342": "H341 0.73"}, "bader_charges_e": {"Ti125": 1.99, "Ti126": 2.01, "O256": -1.5, "O257": -1.51, "H341": -0.02, "H342": 0.01, "sum over the atoms from the gas": -0.01}, "work_function_eV": 3.17, "dipole_e_Å": -0.69}, {"state": "the saddle", "is": "a saddle", "energy_eV": 2.65, "lengths_Å": {"H342–O256": 1.01, "H341–H342": 1.35, "H341–Ti126": 2.3, "O256–Ti126": 2.19, "O257–Ti125": 2.19}, "angles_deg": {"H341–H342–O256": 129, "Ti126–O256–H342": 94}, "imaginary_wavenumber_per_cm": 478, "bonded_neighbours_Å": {"Ti125": "N105 2.08, N157 2.10, N160 2.10, N143 2.12, N148 2.13, O257 2.19", "Ti126": "N106 2.03, N143 2.10, N148 2.11, N149 2.14, N144 2.16, O256 2.19", "O256": "H342 1.01, P255 1.57, Ti126 2.19", "O257": "P255 1.51, Ti125 2.19", "H341": "Ti127 1.73", "H342": "O256 1.01"}, "bader_charges_e": {"Ti125": 1.95, "Ti126": 1.93, "O256": -1.47, "O257": -1.52, "H341": -0.4, "H342": 0.61}, "work_function_eV": 2.97, "dipole_e_Å": -0.5, "other_bonds_since_the_reactants": "Ti127–H341 formed"}, {"state": "the path's end", "is": "a minimum", "energy_eV": 2.33, "lengths_Å": {"H342–O256": 1.02, "H341–H342": 1.99, "H341–Ti126": 1.81, "O256–Ti126": 2.2, "O257–Ti125": 2.18}, "bonded_neighbours_Å": {"Ti125": "N105 2.08, N157 2.11, N143 2.11, N160 2.11, N148 2.12, O257 2.18", "Ti126": "H341 1.81, N106 2.12, N149 2.14, N143 2.15, N144 2.15, N148 2.17, O256 2.20", "O256": "H342 1.02, P255 1.58, Ti126 2.20", "O257": "P255 1.50, Ti125 2.18", "H341": "Ti127 1.78, Ti126 1.81", "H342": "O256 1.02"}, "bader_charges_e": {"Ti125": 1.96, "Ti126": 1.93, "O256": -1.49, "O257": -1.53, "H341": -0.35, "H342": 0.67}, "work_function_eV": 2.88, "dipole_e_Å": -0.4, "other_bonds_since_the_reactants": "Ti127–H341 formed"}, {"state": "the surface after the step", "is": "a minimum", "lengths_Å": {"H341–Ti126": 1.73}, "bonded_neighbours_Å": {"Ti125": "N105 1.98, N160 2.09, N157 2.09, N148 2.10, N143 2.11", "Ti126": "H341 1.73, N143 2.10, N148 2.11, N144 2.11, N149 2.11, N106 2.20", "H341": "Ti126 1.73"}, "bader_charges_e": {"Ti125": 1.89, "Ti126": 1.93, "H341": -0.47}, "work_function_eV": 3.22, "dipole_e_Å": -0.74}, {"state": "the leaving gas", "is": "a molecule of PC₄H₁₁O₃", "lengths_Å": {"H342–O256": 0.96}, "bonded_neighbours_Å": {"O256": "H342 0.96, P255 1.60", "O257": "P255 1.47", "H342": "O256 0.96"}, "bader_charges_e": {"O256": -1.39, "O257": -1.54, "H342": 0.61}, "homo_lumo_gap_eV": {"r²SCAN+rVV10": 6.68}}], "vibrations_at_its_top": {"method": "r²SCAN+rVV10, harmonic, with imaginary wavenumbers written as negative", "moving_atoms": "C4H14NO6P", "zero_point_energy_less_the_reactants_eV": 0.14, "wavenumbers_per_cm": [3108, 3102, 3090, 3085, 3079, 3035, 3028, 3014, 3008, 2989, 2885, 2592, 2489, 1626, 1496, 1488, 1483, 1469, 1443, 1396, 1384, 1342, 1333, 1309, 1297, 1286, 1251, 1229, 1191, 1143, 1116, 1109, 1075, 1070, 1031, 1018, 1008, 954, 935, 906, 901, 886, 851, 819, 783, 778, 772, 752, 743, 666, 541, 526, 510, 491, 476, 466, 464, 417, 403, 361, 353, 349, 327, 306, 297, 289, 276, 250, 217, 208, 185, 160, 144, 141, 126, 85, 53, -473]}, "positions_Å": {"the saddle": "N105 4.01 12.02 10.25; N106 6.68 13.36 10.24; Ti125 4.00 12.03 12.33; Ti126 6.66 13.34 12.26; Ti127 9.23 14.66 12.68; N143 4.68 14.03 12.33; N144 7.33 15.40 12.20; N148 6.01 11.34 12.28; N149 8.70 12.68 12.26; N157 2.01 12.68 12.29; N160 3.33 10.03 12.31; C251 4.73 11.03 20.41; C252 5.57 11.07 19.14; C253 4.92 11.87 18.02; C254 5.76 11.82 16.75; P255 5.18 12.77 15.36; O256 6.41 12.98 14.41; O257 4.11 12.11 14.51; O258 4.82 14.16 15.94; H259 4.56 12.03 20.80; H260 3.75 10.58 20.21; H261 5.22 10.44 21.19; H262 5.75 10.05 18.78; H263 6.56 11.49 19.36; H264 3.93 11.48 17.82; H265 4.81 12.92 18.34; H266 6.76 12.23 16.93; H267 5.90 10.79 16.40; H268 5.01 14.94 15.29; H341 8.03 14.26 13.86; H342 7.24 13.51 14.66", "the surface after the step": "N105 4.01 12.02 10.23; N106 6.68 13.36 10.22; Ti125 4.01 12.02 12.21; Ti126 6.66 13.36 12.41; N143 4.67 14.02 12.31; N144 7.35 15.34 12.27; N148 6.00 11.36 12.32; N149 8.67 12.71 12.30; N157 2.02 12.67 12.29; N160 3.33 10.04 12.31; H341 6.61 13.40 14.14"}, "notes_on_the_results": {"doubts": ["The path's start lies 1.20 eV above the reactants apart. No path up to it was converged, so a higher saddle may lie there."]}}], "rates": {"about": "Rates are by transition-state theory, from each named method's energies on r²SCAN+rVV10's structures, with a value for each temperature. The spread is the range of the methods' logarithms. rev-vdW-DF2 and optB88-vdW are close kin, so their agreement shows little. Gases are ideal, with their translation, rigid rotation, symmetry number and spin. Calculated vibrations are r²SCAN+rVV10's harmonic ones, of the whole molecule and of the surface's light atoms that it engages. A small imaginary one counts as real, and any under 50 cm⁻¹ is raised to that. Every site is taken to cover 0.2 nm², to match the calculated one, to ignore its neighbours and to trap each molecule that strikes it while it's empty. Desorption follows from that by detailed balance. “At once” marks a constant over kT/h, about 10¹³ s⁻¹, where this theory fails and no spread is given. A reaction's rate is how fast an unreacted site is converted for good, if that were its only reaction. A layer's group that leaves as a molecule counts as lost only once it's in the gas. The rate includes the wait for a molecule, so it can't exceed the collisions, and methods that all reach that limit may still differ on the barrier. Tunnelling, other conformers and a weakly bound molecule's free gliding are left out, so the spread isn't the whole error. These are single steps on an ideal face, and not rates of growth.", "celsius": [150, 250, 350, 450], "gas_pressure_Pa": 10, "log10_collisions_with_a_site_per_second": [5.3, 5.2, 5.2, 5.1], "reactions": [{"equation": "C₄H₁₀O₃P* + H₂ → BuPO₃H₂ + H*", "vibrations": "calculated", "log10_reverse_rate_constant_per_second": {"r²SCAN+rVV10": [9.8, 10.5, 11.0, 11.4], "rev-vdW-DF2": [9.4, 10.1, 10.7, 11.1], "optB88-vdW": [9.8, 10.5, 11.0, 11.4], "spread": [0.4, 0.4, 0.3, 0.3]}, "desorption_of_its_by_product": {"log10_prefactor_per_second_at_250_C": 22.6, "arrhenius_activation_energy_eV_at_250_C": {"r²SCAN+rVV10": 1.65, "rev-vdW-DF2": 1.32, "optB88-vdW": 1.65}, "log10_rate_constant_per_second": {"r²SCAN+rVV10": [2.9, 6.7, 9.2, 11.0], "rev-vdW-DF2": [6.9, 9.9, 11.9, "at once"], "optB88-vdW": [2.9, 6.7, 9.2, 11.0], "spread": [4.0, 3.2, 2.7, null]}}, "log10_chance_that_a_colliding_molecule_reacts_before_it_leaves": {"r²SCAN+rVV10": [-42.0, -32.7, -26.4, -22.0], "rev-vdW-DF2": [-36.9, -28.8, -24.2, -21.2], "optB88-vdW": [-42.0, -32.7, -26.4, -22.0], "spread": [5.1, 3.9, 2.2, 0.8]}, "log10_rate_per_site_per_second": {"r²SCAN+rVV10": [-36.7, -27.5, -21.2, -16.9], "rev-vdW-DF2": [-31.7, -23.6, -19.0, -16.0], "optB88-vdW": [-36.8, -27.5, -21.2, -16.9], "spread": [5.1, 3.9, 2.2, 0.9]}}]}, "notes_on_the_results": {"doubts": ["No bound state of the whole molecule was found."]}, "run_times": ["r²SCAN+rVV10 relaxation, with the learned potential PET-MAD choosing the steps, 5 runs (323 to 342 atoms): 213 to 1,078 s each on 32 vCPUs (AMD EPYC, Intel Xeon).", "r²SCAN+rVV10 single point, with a search for lower electronic states, 8 runs (323 to 342 atoms): 831 to 2,727 s each on 32 vCPUs (AMD EPYC, Intel Xeon).", "r²SCAN+rVV10 relaxation of a molecule in the DFT code, with the learned potential PET-MAD choosing the steps, 2 runs (2 to 19 atoms): 13 to 37 s each on 8 vCPUs (AMD EPYC).", "r²SCAN+rVV10 single point of a molecule in the DFT code, with a search for lower electronic states, 2 runs (2 to 19 atoms): 18 to 44 s each on 8 vCPUs (AMD EPYC).", "search for the step's paths with the learned potential PET-MAD and D3(BJ) (342 atoms): 18,669 s on 32 vCPUs (AMD EPYC).", "r²SCAN+rVV10 search for saddles and their ends in the DFT code, with the learned potential PET-MAD choosing the steps (342 atoms): 4,013 s on 32 vCPUs (AMD EPYC).", "anneals by molecular dynamics, and relaxations with a learned potential, and not DFT (323 atoms): 92 s on one shared H100.", "rev-vdW-DF2 single point of a molecule in the DFT code, with a search for lower electronic states, 2 runs (2 to 19 atoms): 10 to 117 s each on 8 vCPUs (AMD EPYC, Intel Xeon).", "optB88-vdW single point of a molecule in the DFT code, with a search for lower electronic states, 2 runs (2 to 19 atoms): 10 to 128 s each on 8 vCPUs (AMD EPYC, Intel Xeon).", "RPBE single point of a molecule in the DFT code, with a search for lower electronic states, 2 runs (2 to 19 atoms): 6 to 80 s each on 8 vCPUs (AMD EPYC, Intel Xeon).", "rev-vdW-DF2 single point, with a search for lower electronic states (340 atoms): 883 s on 32 vCPUs (Intel Xeon).", "optB88-vdW single point, with a search for lower electronic states (340 atoms): 434 s on 32 vCPUs (AMD EPYC).", "RPBE single point, with a search for lower electronic states (340 atoms): 1,969 s on 32 vCPUs (Intel Xeon).", "rev-vdW-DF2 single points on 4 structures in the DFT code, with a search for lower electronic states (342 atoms): 3,320 s on 32 vCPUs (Intel Xeon).", "optB88-vdW single points on 4 structures in the DFT code, with a search for lower electronic states (342 atoms): 2,917 s on 32 vCPUs (Intel Xeon).", "RPBE single points on 4 structures in the DFT code, with a search for lower electronic states (342 atoms): 4,221 s on 32 vCPUs (Intel Xeon).", "r²SCAN+rVV10 force constants by finite differences in the DFT code, 11 runs (323 to 342 atoms): 329 to 12,641 s each on 32 vCPUs (AMD EPYC, Intel Xeon).", "r²SCAN+rVV10 force constants by finite differences in the DFT code, 2 runs (2 to 19 atoms): 25 to 1,066 s each on 8 vCPUs (AMD EPYC)."]}